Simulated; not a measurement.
{"formula": "Bi(SeO3)Cl", "space_group": "P2_12_12_1", "property": "effective masses", "method": {"name": "r²SCAN without spin–orbit coupling or phonons, as the bare bands' conductivity masses, averaged over each edge's carriers at 300 K", "program": "The DFT code and BoltzTraP2 26.3.1"}, "notes": ["A carrier's mass is the harmonic mean over directions.", "The distance to the next band is the least at one k-point, among the states within 0.1 eV of the edge.", "Spin–orbit coupling on its heavy atoms can change the masses markedly.", "Coordinates of k are in the reciprocal axes of the conventional cell.", "The remaining notes are on the crystal's structure and ground state.", "With spin–orbit coupling a gap in r²SCAN is usually too narrow, so it needn't be nearer the real one than the gap without."], "caution": "Some of these results are doubtful; see the notes after them.", "values": {"electron_mass_mₑ": 1.2, "electron_masses_by_direction_mₑ": {"along b": 0.64, "along c": 1.4, "along a": 4.5}, "electron_density_of_states_mass_mₑ": 3.0, "effective_density_of_conduction_states_at_300_K_per_cm3": 1.3e+20, "conduction_bottom_at": "zone-boundary point k = (0.5, 0.5, 0)", "distance_to_the_next_conduction_band_eV": 0.0, "hole_mass_mₑ": 9.0, "hole_masses_by_direction_mₑ": {"along b": 7.0, "along c": 8.1, "along a": 15}, "hole_density_of_states_mass_mₑ": 8.6, "effective_density_of_valence_states_at_300_K_per_cm3": 6.3e+20, "valence_top_at": "Γ", "distance_to_the_next_valence_band_eV": 0.0}, "structure": {"cell": {"a": 6.537, "b": 7.998, "c": 8.651}, "sites": [["Bi", "4a", 0.0347, 0.1947, 0.3274], ["Se", "4a", 0.1546, 0.0935, 0.9494], ["Cl", "4a", 0.2477, 0.5175, 0.8553], ["O", "4a", 0.1174, 0.8887, 0.3531], ["O", "4a", 0.1693, 0.8789, 0.9653], ["O", "4a", 0.2346, 0.1549, 0.1286]], "relaxed_in": "r²SCAN", "starting_structure": "a calculated one from the Materials Project"}, "ground_state": {"method": "r²SCAN", "program": "dft", "energy_above_hull_meV_per_atom": 0, "magnetic_order": "none"}, "notes_on_the_results": {"notes": ["Two bands meet at the conduction bottom.", "The remaining notes are on the crystal's structure and ground state.", "Without spin–orbit coupling, a wide gap in r²SCAN of an oxide of Bi is typically within about 10% of the measured edge of absorption."], "on_the_method": {"known_error": "We have no test on bands as narrow as its holes', whose masses depend strongly on the functional, and whose real carriers often hop as small polarons."}}, "run_times": {"this_property": ["r²SCAN single point with band energies, 6 runs (24 atoms, 24 k-points): from 20 s (bands at 30 k-points) to 89 s (bands at 320 k-points) on 16 vCPUs (AMD EPYC), summing to 6.0 min.", "r²SCAN single point with band energies (24 atoms, 24 k-points, bands at 1 k-point): 21 s on 4 vCPUs (AMD EPYC).", "BoltzTraP2, band interpolation and Boltzmann transport (24 atoms, 9 bands, 684 irreducible k-points): 12 s on 4 vCPUs (Intel Xeon).", "Together these used 97 vCPU-minutes."]}}